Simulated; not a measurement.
{"formula": "Sr3GeSe4", "space_group": "Pmn2_1", "property": "spontaneous polarisation and its reversal", "method": {"name": "r²SCAN+rVV10, by the Berry phase along a path from a relaxed non-polar structure, at 0 K", "program": "The DFT code, with our own scripts for that structure, the path, the branch and the barrier", "known_error": "In our tests on 22 ferroelectric phases, the polarisation at 0 K was typically 28% from the one measured at finite temperature and usually too high, by half or more in all five with barriers under 5 meV per atom. At worst it was 6.6 times the measured one in SrBi₂Ta₂O₉ and 3.5 times in Sn₂P₂S₆, or 1.9 and 2.3 times other published values, which we took up only after seeing those misses. No measurement tests the barrier or the field."}, "notes": ["The polarisation is the change from the reference, a non-polar structure halfway to the reversed crystal, on the one branch that the Berry phase follows over 6 points of a path from there to the crystal, which are interpolated and not relaxed. It is the charge that this route carries, and one that moves other atoms, or turns whole molecules, can give another size or the opposite sign.", "The reference was relaxed with its symmetry held, and is given with its own axes, origin and order of sites.", "The shifts of the crystal's sites run from the reference to the crystal, and are measured from the mean of the Se atoms.", "The reference is the top of the path. Another route could be easier.", "The ideal field comes from the path's steepest slope of the energy against the polarisation, with the whole crystal turning over at once. Real crystals switch at far lower fields, by moving the walls between domains, if they don't break down first.", "References were sought only in the crystal's primitive cell. An antipolar order that needs a larger cell wasn't tried, and could lie far lower, even below the crystal.", "The remaining notes are on the crystal's structure and ground state.", "The gap in r²SCAN+rVV10 is typically 20 to 30% too narrow, by our tests."], "values": {"spontaneous_polarisation_μC_per_cm2": 14.5, "switching_barrier_upper_bound_meV_per_atom": 18.5, "polar_well_depth_upper_bound_meV_per_atom": 18.5, "ideal_switching_field_upper_bound_MV_per_cm": 12.1, "its_components_along_the_axes_μC_per_cm2": {"c": -14.5}, "quanta_between_branches_μC_per_cm2": {"c": 21.1}, "shifts_along_the_polarisation_Å": {"Sr1": 0.07, "Sr2": 0.08, "Ge": 0.29, "Se1": 0.09, "Se2": -0.26, "Se3": 0.09}, "reference_band_gap_eV": 1.64, "reference_energy_above_the_crystal_meV_per_atom": 18.5, "reference_structure": {"space_group": "Pmmn", "origin_choice": 2, "cell": {"a": 6.131, "b": 12.252, "c": 6.189}, "sites": [["Sr", "2a", 0.25, 0.25, 0.2446], ["Sr", "4e", 0.25, 0.0017, 0.7506], ["Ge", "2b", 0.25, 0.75, 0.2131], ["Se", "2a", 0.25, 0.25, 0.7467], ["Se", "2b", 0.25, 0.75, 0.8075], ["Se", "4e", 0.25, 0.5074, 0.25]]}}, "structure": {"cell": {"a": 12.284, "b": 6.188, "c": 6.188}, "sites": [["Sr", "2a", 0, 0.2453, 0], ["Sr", "4b", 0.2499, 0.2488, 0.499], ["Ge", "2a", 0, 0.7816, 0.4642], ["Se", "2a", 0, 0.1922, 0.4971], ["Se", "2a", 0, 0.7484, 0.0538], ["Se", "4b", 0.2456, 0.7493, 0.4976]], "relaxed_in": "r²SCAN+rVV10", "starting_structure": "a calculated one from the Alexandria database"}, "ground_state": {"method": "r²SCAN+rVV10", "program": "dft", "energy_above_hull_meV_per_atom": 49, "magnetic_order": "none"}, "notes_on_the_results": {"notes": ["The path has a gap at every point that was calculated.", "Another reference, in space group I4/mmm, lies 43.9 meV per atom above the crystal. Its unrelaxed path's barrier is 43.9 meV per atom. It gives the same polarisation."]}, "run_times": {"this_property": ["r²SCAN+rVV10 relaxation, 2 runs (16 atoms): 12 s (18 k-points, 6 steps) and 12 s (100 k-points, 2 steps) on 16 vCPUs (AMD EPYC).", "r²SCAN+rVV10 relaxation (16 atoms, 18 k-points, 5 steps): 25 s on 4 vCPUs (AMD EPYC).", "r²SCAN+rVV10 single point (16 atoms, 100 k-points): 12 s on 16 vCPUs (AMD EPYC).", "r²SCAN+rVV10 single point (8 atoms, 200 k-points): 15 s on 4 vCPUs (AMD EPYC).", "r²SCAN+rVV10 single point with band energies, 2 runs (16 atoms, 18 k-points): 9 s (bands at 17 k-points) and 15 s (bands at 57 k-points) on 16 vCPUs (AMD EPYC).", "r²SCAN+rVV10 single point with band energies, 4 runs (8 atoms, 36 k-points): from 10 s (bands at 5 k-points) to 13 s (bands at 50 k-points) on 4 vCPUs (AMD EPYC), summing to 45 s.", "r²SCAN+rVV10 single point with Berry-phase polarisation, 11 runs (16 atoms, 75 k-points): 13 to 41 s each on 4 vCPUs (AMD EPYC), summing to 5.6 min.", "Together these used 44 vCPU-minutes."]}}